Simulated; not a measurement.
{"material": "amorphous Ga₀.₆Al₀.₄O₁.₅ on 3C-SiC", "family": "amorphous insulators on silicon, germanium and other cubic channels", "design": {"channel": "3C-SiC", "host": "Ga", "guest": "Al", "share": 0.4, "nitrogen": 0}, "what": "one cell of amorphous Ga₀.₆Al₀.₄O₁.₅", "formula": "Al20Ga30O75", "method": "Quenched from the melt with the learned potential PET-MAD, which also gave the vibrations, and relaxed with its cell in r²SCAN (our DFT code). The gap with vibrations is from one snapshot, so its difference from the gap at rest is noisy. A gap is at Γ. It passes over one filled level for every 20 anions, and up to as many empty ones that are spread over fewer than ten atoms. The optical permittivity is from r²SCAN in VASP.", "check_against_measurements": {"summary": "This method failed its check, against internal photoemission from one group on 12 channels and photoemission from seven groups on silicon. Between channels, a change in the insulator's conduction edge over the channel's valence edge was 0.68 eV off (root mean square), where 0.5 was allowed and predicting no change gives 0.70. A change of insulator was 0.69 eV off for electrons, against 0.64, and 0.87 for holes, against 0.92. Without silica, both were about twice as far off as predicting no change. Against internal photoemission, the conduction edges of insulators other than silica lay 0.5 eV too low on silicon, on average, and 0.5 eV too high on germanium. Barriers for holes were 0.7 eV too high on average, and Al₂O₃'s and HfO₂'s on silicon 0.9 to 2.3 eV too high. Nine of the alloy channels weren't compared, SiGe among them. The channel's gap, which the barrier for electrons subtracts, is unchecked, as are the density, the permittivity and the bonds.", "properties": {}}, "caveats": ["By our own rule, a cell is partly crystallised if its cations' strongest Bragg peak is over half a perfect crystal's. Glassy ones have 0.15 to 0.4 of it, and some lie between.", "The hybrid's gaps of these glasses can miss those of real films by about 2 eV either way. Silica's is 9.9 eV against a measured 8.9 (Afanas'ev and Stesmans, 2000)."], "quench_ps": 14.4, "partly_crystallised": false, "density_g_cm3": 4.198, "optical_permittivity_zz": 3.121, "gap_ev": {"r2scan": 2.961, "hse06": 4.1, "dielectric_dependent_pbe0": 5.548, "dielectric_dependent_pbe0_with_vibrations": 5.313}, "cations": {"Al": {"anions_around": 4.45, "median_bond_angstrom": 1.785}, "Ga": {"anions_around": 4.467, "median_bond_angstrom": 1.9}}, "largest_force_left_ev_angstrom": 0.06, "structure_from_learned_potential": {"lattice_angstrom": [[11.46, 0.0, 0.0], [0.0, 11.46, 0.0], [0.0, 0.0, 11.46]], "sites_fractional": [["Al", 0.6229, 0.9561, 0.185], ["O", 0.7803, 0.8838, 0.742], ["O", 0.8959, 0.4414, 0.0473], ["O", 0.4895, 0.2238, 0.9044], ["Ga", 0.6792, 0.1379, 0.4098], ["O", 0.5306, 0.853, 0.0986], ["O", 0.1511, 0.0317, 0.9753], ["Al", 0.444, 0.5841, 0.9992], ["O", 0.2653, 0.0965, 0.4981], ["Ga", 0.2554, 0.7901, 0.2247], ["Ga", 0.7458, 0.2679, 0.7718], ["O", 0.7545, 0.8607, 0.1743], ["O", 0.4686, 0.5244, 0.6462], ["Al", 0.1727, 0.183, 0.9476], ["O", 0.6417, 0.4558, 0.5], ["Ga", 0.9878, 0.772, 0.2023], ["O", 0.0341, 0.0685, 0.4302], ["O", 0.6294, 0.2682, 0.3274], ["O", 0.6549, 0.0036, 0.0235], ["O", 0.8938, 0.0332, 0.9364], ["O", 0.1991, 0.9174, 0.3216], ["Ga", 0.0849, 0.0266, 0.2757], ["O", 0.2102, 0.503, 0.3841], ["Ga", 0.1892, 0.715, 0.9416], ["O", 0.112, 0.2376, 0.6413], ["Al", 0.6195, 0.1961, 0.189], ["O", 0.6841, 0.6884, 0.6879], ["O", 0.5923, 0.8672, 0.323], ["Ga", 0.0128, 0.9586, 0.0126], ["O", 0.1618, 0.8948, 0.5884], ["Al", 0.4283, 0.4067, 0.1927], ["Ga", 0.4273, 0.1958, 0.0531], ["O", 0.9141, 0.7784, 0.5786], ["Al", 0.2686, 0.9329, 0.9535], ["Al", 0.0207, 0.8623, 0.6429], ["O", 0.1571, 0.2768, 0.3885], ["Ga", 0.1065, 0.531, 0.2657], ["Ga", 0.8348, 0.5557, 0.2071], ["O", 0.888, 0.2143, 0.7374], ["O", 0.133, 0.4112, 0.1571], ["Ga", 0.4837, 0.8783, 0.6928], ["Ga", 0.404, 0.132, 0.8004], ["Ga", 0.2549, 0.313, 0.7077], ["O", 0.3737, 0.7192, 0.2997], ["O", 0.4288, 0.3041, 0.4699], ["Al", 0.2868, 0.3664, 0.4206], ["O", 0.2497, 0.1728, 0.8158], ["Al", 0.1829, 0.2792, 0.2279], ["O", 0.7353, 0.4307, 0.2006], ["Ga", 0.64, 0.4234, 0.3417], ["O", 0.2718, 0.2559, 0.0453], ["O", 0.7152, 0.1179, 0.8299], ["O", 0.4991, 0.0971, 0.1558], ["O", 0.9493, 0.5438, 0.3217], ["Ga", 0.0272, 0.5975, 0.7167], ["O", 0.7511, 0.687, 0.4751], ["Ga", 0.6154, 0.6085, 0.5623], ["O", 0.4055, 0.251, 0.6761], ["Al", 0.7575, 0.0999, 0.9797], ["O", 0.7802, 0.9244, 0.464], ["O", 0.4328, 0.0297, 0.6818], ["O", 0.0272, 0.572, 0.5536], ["Al", 0.0197, 0.2839, 0.756], ["O", 0.7373, 0.741, 0.9494], ["Al", 0.6868, 0.7804, 0.8098], ["O", 0.7147, 0.3604, 0.9102], ["Ga", 0.8971, 0.7109, 0.9567], ["Al", 0.1294, 0.1768, 0.4993], ["O", 0.3884, 0.8886, 0.4652], ["O", 0.7971, 0.1648, 0.5073], ["O", 0.5053, 0.51, 0.8808], ["O", 0.5528, 0.8534, 0.8399], ["O", 0.2428, 0.8393, 0.8381], ["O", 0.5381, 0.0777, 0.4656], ["O", 0.1269, 0.6883, 0.2172], ["O", 0.2856, 0.4116, 0.8371], ["O", 0.0289, 0.8022, 0.9731], ["O", 0.9546, 0.0037, 0.6534], ["O", 0.7447, 0.213, 0.0839], ["O", 0.5272, 0.3151, 0.1181], ["O", 0.0142, 0.4362, 0.7624], ["Ga", 0.9203, 0.6586, 0.4608], ["Ga", 0.6631, 0.7448, 0.0991], ["O", 0.6015, 0.8696, 0.582], ["Ga", 0.8453, 0.0334, 0.7704], ["Ga", 0.4151, 0.1493, 0.5432], ["Ga", 0.5123, 0.3807, 0.5881], ["O", 0.2361, 0.6955, 0.5039], ["O", 0.0614, 0.2784, 0.9083], ["O", 0.6995, 0.659, 0.2522], ["Ga", 0.8884, 0.037, 0.5022], ["Ga", 0.2309, 0.7654, 0.6816], ["O", 0.3911, 0.757, 0.6513], ["O", 0.5177, 0.67, 0.4503], ["O", 0.6154, 0.3318, 0.7098], ["O", 0.9203, 0.7764, 0.3443], ["O", 0.2547, 0.8242, 0.0653], ["O", 0.2126, 0.5959, 0.7006], ["O", 0.0681, 0.7543, 0.7401], ["O", 0.3389, 0.6472, 0.9073], ["O", 0.3569, 0.4884, 0.0835], ["Al", 0.5301, 0.9352, 0.9706], ["Al", 0.1862, 0.5529, 0.5364], ["O", 0.6918, 0.0733, 0.2619], ["O", 0.2505, 0.4112, 0.5726], ["Ga", 0.3608, 0.5483, 0.7709], ["O", 0.1178, 0.1493, 0.1872], ["Al", 0.379, 0.7304, 0.4717], ["O", 0.5419, 0.633, 0.1024], ["Al", 0.2459, 0.9442, 0.4702], ["Al", 0.7572, 0.8124, 0.588], ["Ga", 0.228, 0.4307, 0.0032], ["Al", 0.7672, 0.3631, 0.0578], ["O", 0.3988, 0.0148, 0.9404], ["O", 0.3263, 0.3253, 0.2682], ["O", 0.9171, 0.6032, 0.8452], ["O", 0.8997, 0.6694, 0.1129], ["O", 0.0041, 0.9314, 0.1715], ["Al", 0.5388, 0.9237, 0.453], ["O", 0.5035, 0.4927, 0.2923], ["Ga", 0.7546, 0.8073, 0.3353], ["O", 0.1257, 0.5581, 0.9652], ["Ga", 0.9879, 0.4713, 0.9229], ["Ga", 0.5575, 0.3655, 0.8629], ["Ga", 0.5247, 0.6556, 0.2791]]}, "structure_after_r2scan": {"lattice_angstrom": [[11.555, 0.189, 0.076], [0.189, 11.785, -0.152], [0.076, -0.152, 11.134]], "sites_fractional": [["Al", 0.6267, 0.9612, 0.1837], ["O", 0.7743, 0.8719, 0.7444], ["O", 0.8912, 0.4475, 0.0463], ["O", 0.4856, 0.2106, 0.9067], ["Ga", 0.676, 0.1366, 0.4119], ["O", 0.5368, 0.8622, 0.0962], ["O", 0.1472, 0.0257, 0.9737], ["Al", 0.4434, 0.5765, 0.0038], ["O", 0.2632, 0.1002, 0.4957], ["Ga", 0.2547, 0.7888, 0.2326], ["Ga", 0.7467, 0.2764, 0.7519], ["O", 0.7563, 0.8618, 0.1647], ["O", 0.4565, 0.5223, 0.6457], ["Al", 0.1587, 0.1759, 0.9517], ["O", 0.6431, 0.4575, 0.5012], ["Ga", 0.994, 0.7704, 0.1937], ["O", 0.0298, 0.0761, 0.434], ["O", 0.6334, 0.2672, 0.3301], ["O", 0.6529, 0.0154, 0.0087], ["O", 0.889, 0.0175, 0.9412], ["O", 0.2009, 0.9214, 0.3238], ["Ga", 0.0852, 0.0286, 0.2767], ["O", 0.2149, 0.5012, 0.3815], ["Ga", 0.1938, 0.7164, 0.9482], ["O", 0.109, 0.2421, 0.6434], ["Al", 0.6214, 0.1949, 0.1873], ["O", 0.6808, 0.6846, 0.6851], ["O", 0.6003, 0.8768, 0.3221], ["Ga", 0.0139, 0.9564, 0.0168], ["O", 0.1647, 0.8956, 0.5877], ["Al", 0.4286, 0.4003, 0.1961], ["Ga", 0.4208, 0.1844, 0.0596], ["O", 0.917, 0.7792, 0.5768], ["Al", 0.2684, 0.9299, 0.958], ["Al", 0.0252, 0.8595, 0.6377], ["O", 0.1576, 0.2768, 0.3853], ["Ga", 0.1095, 0.5322, 0.2645], ["Ga", 0.838, 0.5554, 0.1987], ["O", 0.8805, 0.3029, 0.6921], ["O", 0.1349, 0.4097, 0.1517], ["Ga", 0.4811, 0.8793, 0.6911], ["Ga", 0.3942, 0.1314, 0.7987], ["Ga", 0.2451, 0.3118, 0.7129], ["O", 0.3764, 0.7192, 0.3015], ["O", 0.4279, 0.3078, 0.469], ["Al", 0.2819, 0.3638, 0.4211], ["O", 0.243, 0.1745, 0.8208], ["Al", 0.1869, 0.2728, 0.2162], ["O", 0.7387, 0.4328, 0.2015], ["Ga", 0.6448, 0.4186, 0.3396], ["O", 0.2637, 0.2394, 0.056], ["O", 0.7483, 0.1307, 0.8182], ["O", 0.5039, 0.0959, 0.164], ["O", 0.9522, 0.5441, 0.3176], ["Ga", 0.0404, 0.5992, 0.7204], ["O", 0.7571, 0.6881, 0.4708], ["Ga", 0.6286, 0.611, 0.5512], ["O", 0.3929, 0.2458, 0.6775], ["Al", 0.7609, 0.1053, 0.9764], ["O", 0.7861, 0.9233, 0.4644], ["O", 0.4279, 0.0257, 0.6815], ["O", 0.035, 0.5755, 0.5532], ["Al", 0.0111, 0.2985, 0.7573], ["O", 0.7338, 0.7353, 0.9475], ["Al", 0.6793, 0.7743, 0.8089], ["O", 0.709, 0.354, 0.9098], ["Ga", 0.8938, 0.7209, 0.9545], ["Al", 0.1261, 0.1821, 0.4976], ["O", 0.3907, 0.8896, 0.4647], ["O", 0.7842, 0.1549, 0.5224], ["O", 0.4988, 0.4908, 0.8863], ["O", 0.5493, 0.8533, 0.8396], ["O", 0.2469, 0.8324, 0.8421], ["O", 0.5342, 0.0796, 0.4633], ["O", 0.1319, 0.6871, 0.2217], ["O", 0.2816, 0.4079, 0.8479], ["O", 0.0269, 0.8016, 0.9808], ["O", 0.9521, 0.9978, 0.6582], ["O", 0.7493, 0.2158, 0.0853], ["O", 0.5238, 0.3056, 0.1169], ["O", 0.0489, 0.4427, 0.7826], ["Ga", 0.9265, 0.659, 0.4572], ["Ga", 0.658, 0.7481, 0.0988], ["O", 0.6034, 0.8706, 0.5798], ["Ga", 0.8418, 0.006, 0.777], ["Ga", 0.4104, 0.1572, 0.5372], ["Ga", 0.5116, 0.3861, 0.5868], ["O", 0.2432, 0.6918, 0.5068], ["O", 0.0363, 0.2514, 0.905], ["O", 0.7007, 0.6625, 0.2431], ["Ga", 0.8863, 0.037, 0.5051], ["Ga", 0.2346, 0.7631, 0.6812], ["O", 0.3943, 0.7606, 0.6477], ["O", 0.5228, 0.67, 0.4473], ["O", 0.6006, 0.3175, 0.7071], ["O", 0.9208, 0.7713, 0.3378], ["O", 0.2517, 0.8253, 0.0712], ["O", 0.2163, 0.5975, 0.7061], ["O", 0.0721, 0.7569, 0.7378], ["O", 0.3389, 0.6401, 0.9133], ["O", 0.3573, 0.4875, 0.0922], ["Al", 0.5295, 0.9428, 0.9691], ["Al", 0.1936, 0.5536, 0.5374], ["O", 0.6988, 0.075, 0.2584], ["O", 0.2445, 0.4106, 0.5764], ["Ga", 0.3567, 0.5364, 0.7766], ["O", 0.109, 0.1492, 0.1878], ["Al", 0.3841, 0.7333, 0.4756], ["O", 0.5359, 0.6412, 0.1009], ["Al", 0.2503, 0.951, 0.4739], ["Al", 0.7596, 0.813, 0.5833], ["Ga", 0.2274, 0.4419, 0.0085], ["Al", 0.7705, 0.361, 0.0551], ["O", 0.3924, 0.0135, 0.9489], ["O", 0.3261, 0.3214, 0.266], ["O", 0.9217, 0.6108, 0.8414], ["O", 0.9063, 0.6663, 0.1076], ["O", 0.0046, 0.9302, 0.1789], ["Al", 0.5375, 0.929, 0.4533], ["O", 0.5084, 0.4883, 0.289], ["Ga", 0.7592, 0.8106, 0.3277], ["O", 0.1263, 0.5708, 0.9799], ["Ga", 0.9898, 0.4927, 0.9317], ["Ga", 0.5522, 0.3475, 0.8709], ["Ga", 0.5244, 0.6463, 0.2754]]}, "run_times": ["r²SCAN and HSE06 on the channel's crystal in our DFT code (8 atoms): 9 s on 16 vCPUs (AMD EPYC).", "melt, quench and vibrations of the glass with PET-MAD, 6 runs (125 atoms): 1,431 to 3,516 s each on 4 vCPUs (AMD EPYC, Intel Xeon).", "r²SCAN relaxation of the glass in our DFT code, 6 runs (125 atoms): 185 to 654 s each on 16 vCPUs (AMD EPYC, Intel Xeon).", "levels of the glass in our DFT code, once with HSE06 and twice with dielectric-dependent PBE0, 6 runs (125 atoms): 289 to 630 s each on 16 vCPUs (AMD EPYC, Intel Xeon).", "melt and quench of the insulator on the channel with PET-MAD, 10 runs (250 atoms): 720 to 1,575 s each on 16 vCPUs (AMD EPYC, Intel Xeon).", "r²SCAN relaxation of the stack in our DFT code, 10 runs (250 atoms): 101 to 225 s each on 16 vCPUs (AMD EPYC, Intel Xeon)."]}